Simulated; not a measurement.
{"formula": "Rb10Te4Se", "space_group": "I4/m", "property": "relaxed structure and formation energy", "method": {"name": "r²SCAN+rVV10", "program": "dft"}, "notes": ["A learned potential took the relaxation's first steps, and DFT finished it. No distortion of lower symmetry was looked for, except any that an order of spins or orbitals brings, so the crystal may be unstable against one.", "The values with spin–orbit coupling rest on a further run, with no atom moved. All the others leave it out.", "The hull is built from a list of measured and predicted phases of these elements, in the same method. Most of those were relaxed by a learned potential and then loosely by DFT, which in a few left the potential's cell as it was.", "A label such as Rb1 counts that element's sites, in the structure's order.", "The formation energy is relative to bcc Rb, trigonal Te and trigonal Se.", "Our list of phases has no other structure of this formula, so none was compared.", "The gap in r²SCAN+rVV10 is typically 20 to 30% too narrow, by our tests.", "With spin–orbit coupling a gap in r²SCAN+rVV10 is usually too narrow, so it needn't be nearer the real one than the gap without."], "structure": {"cell": {"a": 13.238, "c": 8.379}, "sites": [["Rb", "4d", 0, 0.5, 0.25], ["Rb", "16i", 0.0971, 0.194, 0.2416], ["Te", "8h", 0.2022, 0.3993, 0], ["Se", "2a", 0, 0, 0]], "relaxed_in": "r²SCAN+rVV10", "before_relaxation": {"source": "a calculated one from the Alexandria database", "space_group": "I4/m", "cell": {"a": 13.412, "c": 8.497}, "sites": [["Rb", "4d", 0, 0.5, 0.25], ["Rb", "16i", 0.0974, 0.1944, 0.2428], ["Te", "8h", 0.2018, 0.3992, 0], ["Se", "2a", 0, 0, 0]]}}, "values": {"formation_energy_eV_per_atom": -1.201, "energy_above_hull_meV_per_atom": 10, "cohesive_energy_eV_per_atom": 2.6, "band_gap_eV": 2.2, "gap_is_direct": false, "least_direct_gap_eV": 2.22, "density_g_per_cm3": 3.27, "volume_Å3_per_atom": 48.95, "magnetic_order": "none", "formation_energy_with_spin_orbit_eV_per_atom": -1.197, "band_gap_with_spin_orbit_eV": 2.03, "least_direct_gap_with_spin_orbit_eV": 2.12, "dimensions_of_bonding": 3, "is_polar": false, "nearest_neighbours_Å": {"Rb–Se": 3.51, "Rb–Te": 3.64}, "neighbours": {"Rb1": "4 Te at 3.65 Å [RbTe₄ tetrahedron]", "Rb2": "1 Se at 3.51 Å and 3 Te (1 at 3.64 and 2 at 3.66 Å) [RbSeTe₃ tetrahedron]", "Te": "8 Rb (2 at 3.64, 2 at 3.65 and 4 at 3.66 Å) [TeRb₈ cube]", "Se": "8 Rb at 3.51 Å [SeRb₈ cube]"}, "lowest_mixture_of_other_formulas": [{"formula": "Rb2Te", "space_group": "Pnma", "share_of_atoms": 0.8, "formation_energy_eV_per_atom": -1.198, "structure_is_from": "the Materials Project"}, {"formula": "Rb2Se", "space_group": "Pnma", "share_of_atoms": 0.2, "formation_energy_eV_per_atom": -1.264, "structure_is_by_analogy": true}], "energy_above_that_mixture_meV_per_atom": 10}, "notes_on_the_results": {"notes": ["The Rb₂Se in the mixture lies 3 meV per atom below a measured form, which is in space group Fm-3m (COD 1535077).", "The relaxed crystal is itself among the listed phases, one from Alexandria.", "No moments survive from a start with parallel spins.", "The band gap is indirect, from the zone-boundary point k = (1, 0, 0) to Γ. The least direct gap lies at Γ. Here k is in the reciprocal axes of the conventional cell."], "on_the_method": {"known_error": "On compounds with a large volume per atom in our tests, it missed measured formation enthalpies by 0.06 eV per atom and volumes by 1.7% on average. Its competing phases and elements may have used any of our builds. Put on one zero, their energies agreed within 0.13 meV per atom in nine of ten, but about one magnetic run in fifty ended in another state."}}, "run_times": {"relaxation_and_ground_state": ["The learned potential PET-MAD, first guess at the structure, which DFT may not use (15 atoms): 15 s on 4 vCPUs (AMD EPYC).", "r²SCAN+rVV10 single point (15 atoms, 3×3×3 k-mesh, spin-polarised): 11 s on 16 vCPUs (Intel Xeon).", "r²SCAN+rVV10 single point (15 atoms, 3×3×3 k-mesh): 32 s on 4 vCPUs (Intel Xeon).", "r²SCAN+rVV10 relaxation, 2 runs (15 atoms): 9 s (3×3×3 k-mesh, 4 steps) and 23 s (48 k-points, 2 steps) on 16 vCPUs.", "r²SCAN+rVV10 single point with band energies, 2 runs (15 atoms, 3×3×3 k-mesh, bands at 26 k-points): 13 to 15 s each on 16 vCPUs (Intel Xeon).", "r²SCAN+rVV10+SOC single point with band energies, 2 runs (15 atoms, 3×3×3 k-mesh): 11 s (with a search for the band edges over many further k-points) and 12 s (bands at 8 k-points) on 16 vCPUs (AMD EPYC).", "Together these used 28 vCPU-minutes."]}}